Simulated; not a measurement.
{"material": "amorphous SiO₂/largely crystalline HfO₂ with an oxide layer of 50% La and 50% W, at 10.9×10¹⁴ cations/cm²", "family": "thinner and thicker dipole layers between amorphous silica and largely crystalline hafnia", "design": {"dopant": "W", "codopant": "La", "share": 50, "cations": 12}, "added_cations_1e14_per_cm2": {"La": 5.44, "W": 5.44}, "method": "Learned potentials made this structure. NEP89 quenched the two films, and PET-MAD relaxed them, and then, with every mass set to 25 u, melted the middle of the stack at 5000 K, held it at 3200 K for 4.5 ps, cooled it to 1400 K in 9 ps and then to 100 K, and relaxed it. r²SCAN at 500 eV (PAW, Γ point, dipole correction) then relaxed it for up to 12 steps, towards 0.12 eV/Å. Atoms tagged 0 stayed where the potentials put them, and those tagged 2 moved as one body. The undoped stacks' and crystalline oxides' values were calculated beforehand in the DFT code, with the same PAW files. A threshold shift is the vacuum step of a blank, which is the same stack with a layer of HfO₂, less this stack's. The blank's layer has as many cations as this one. What HSE06 adds to the blank is taken from a blank with eight. No cell was tested for whether bonds still join the silica to the hafnia.", "check_against_measurements": "At this dose the method failed its check. With La, Al and Y, mean shifts from the blank were 0.37 V off, where predicting no shift gives 0.29, though the three came out in the measured order. From the stack with no layer, which wasn't the check's zero, they were 0.20 V off. The measured values were interpolated or scaled from other doses, and the other elements and quantities are unchecked at this one. Measured with La alone, in other stacks: −55 mV for each 10¹⁴/cm² (Suarez-Segovia et al., IEEE Electron Device Letters), and −0.35 V from a cap of unknown dose (Sato et al., VLSI Symposium 2008). No measured shift was compared for W.", "limits": "There is no silicon channel, gate metal or fixed charge, and the layer was put at the interface by hand. The potentials have no explicit long-range electrostatics. PET-MAD's energies favour large dipoles more than r²SCAN's do, so it probably exaggerates differences between layers. The slab's free faces can set its gap. The melt's height is fixed by an assumed volume for each oxide, which the added thickness mostly repeats.", "note": "This is one small glass. Its step scatters from glass to glass by 0.6 to 1.2 V, depending on the layer, so only the mean of many is a prediction. A state's shares are as the DFT code divides it among the atoms, and another division would give other shares.", "zero_of_the_shifts": "The blank only adds HfO₂ to HfO₂, which should shift nothing, yet its vacuum step lies 0.41 ± 0.05 V from that of the stack with no layer, for an unknown cause. So the zero of these shifts is unsure by about that much, and those from the blank were mostly more negative than the measured ones.", "threshold_shift_of_all_cells_V": {"mean": -0.725, "standard_error": 0.071, "cells": 125, "mean_from_the_stack_with_no_layer": -0.318}, "r2SCAN": {"vacuum_step_hafnia_less_silica_eV": -2.028, "slab_gap_eV": 1.355, "highest_filled_state_shares": {"O": 0.93, "Si": 0.06, "Hf": 0.0, "La": 0.0, "W": 0.0}, "lowest_empty_state_shares": {"O": 0.39, "Si": 0.01, "Hf": 0.0, "La": 0.05, "W": 0.55}, "threshold_shift_V": 0.28, "largest_force_left_eV_per_angstrom": 1.332, "dopants": {"La": {"effective_coordination_number": 5.46, "oxygen_bond_angstrom": 2.453, "share_of_its_oxygens_on_Si": 0.3, "share_of_its_oxygens_on_Hf": 0.27}, "W": {"effective_coordination_number": 4.07, "oxygen_bond_angstrom": 1.805, "share_of_its_oxygens_on_Si": 0.12, "share_of_its_oxygens_on_Hf": 0.2}}, "Si_O_Si_bridges": 43, "oxygens_on_one_Si": 10, "O_O_bonds": 0}, "structure_from_the_learned_potentials": {"cell_angstrom": [10.5, 10.5, 32.0], "elements": "O Si O O O Si Si Si Si O O Si O O O O Si O O O O O O Si O Si O O O O O Si O O O O Si O O Si O O Si O Si Si O O O Si Si Si Si O Si Si O Si O O O Si Si O O O O O O O O O O Hf O O O Hf Hf Hf O O O Hf O O O O Hf Hf Hf Hf O Hf Hf O O O O O Hf Hf O O O Hf Hf Hf O O O O O O O Hf O O O O O O O Hf O O Hf Hf Hf O O Hf O O O O Hf O O O O O O Hf O O O O La O O La O O La O O La O W O W W O O O O O O O W O O O La O O La O O W O W", "tags": "100111011111110000011000110101110111101010111000010100011101000001110001222211122121211111112122112221212221222211121112211212122111221122112212111111111111111111111111111111111111111", "positions_angstrom": [[2.833, 8.42, 11.885], [4.524, 10.298, 5.918], [1.972, 4.996, 6.464], [3.044, 10.298, 9.916], [2.8, 5.81, 10.856], [3.521, 2.509, 12.242], [3.104, 3.962, 7.034], [8.232, 6.593, 11.328], [5.977, 7.72, 10.06], [0.962, 8.622, 10.138], [3.89, 6.399, 15.959], [7.497, 1.351, 13.674], [4.034, 1.035, 12.584], [7.44, 5.247, 10.804], [4.598, 0.019, 7.556], [3.506, 0.895, 5.255], [0.924, 6.164, 6.929], [7.426, 4.479, 6.311], [9.435, 8.549, 8.628], [0.16, 4.436, 12.532], [7.381, 7.925, 10.893], [1.912, 10.171, 6.859], [0.801, 6.593, 8.498], [9.848, 1.529, 6.262], [7.625, 1.11, 12.078], [5.419, 3.688, 14.487], [3.828, 8.836, 5.694], [5.696, 5.314, 14.334], [4.62, 3.964, 6.367], [1.87, 2.606, 12.383], [3.818, 3.321, 10.855], [10.441, 7.582, 9.454], [3.237, 8.404, 8.212], [4.076, 3.452, 13.503], [2.414, 9.034, 18.501], [10.442, 5.966, 15.244], [2.045, 9.491, 10.908], [7.57, 10.186, 7.511], [5.249, 8.0, 14.279], [2.565, 8.672, 6.738], [8.786, 2.726, 19.244], [9.697, 3.078, 6.669], [4.61, 6.532, 14.504], [5.03, 7.126, 11.319], [3.529, 6.93, 11.771], [2.15, 1.126, 6.138], [9.974, 0.565, 7.575], [9.91, 5.659, 6.545], [6.497, 2.114, 6.898], [2.848, 4.388, 10.034], [7.138, 0.727, 6.328], [8.444, 1.61, 10.774], [8.919, 4.444, 7.017], [8.658, 4.427, 8.635], [4.135, 9.626, 8.841], [7.348, 4.242, 9.541], [5.376, 9.229, 9.767], [0.6, 3.3, 11.508], [6.092, 4.233, 8.513], [1.198, 0.023, 11.882], [2.488, 2.455, 7.034], [8.942, 10.105, 8.393], [6.124, 3.7, 6.97], [1.508, 7.546, 6.255], [8.492, 1.073, 5.483], [6.056, 6.862, 8.768], [8.722, 0.327, 9.84], [9.673, 6.712, 10.567], [3.309, 4.565, 8.499], [6.03, 0.002, 5.382], [0.724, 1.404, 5.405], [1.323, 3.779, 10.13], [3.662, 2.724, 24.927], [5.412, 3.841, 25.209], [0.166, 5.251, 24.727], [5.406, 5.212, 26.678], [1.891, 9.359, 23.018], [7.189, 0.289, 22.628], [7.157, 5.522, 22.586], [7.165, 1.258, 26.318], [7.163, 0.001, 24.736], [3.614, 6.616, 18.482], [1.911, 10.462, 26.69], [5.455, 2.846, 21.395], [7.16, 7.975, 24.919], [5.374, 9.372, 23.04], [3.633, 9.535, 21.014], [1.921, 6.64, 22.881], [1.921, 8.087, 21.432], [3.673, 0.283, 22.615], [0.172, 5.535, 22.602], [1.934, 2.909, 21.355], [3.651, 5.252, 24.727], [8.92, 2.912, 21.401], [8.916, 3.84, 25.211], [8.909, 5.214, 26.679], [7.455, 2.342, 16.853], [5.388, 4.1, 23.022], [8.918, 10.462, 26.688], [5.413, 10.462, 26.691], [5.41, 9.092, 25.219], [3.673, 5.514, 22.585], [3.66, 0.0, 24.735], [0.128, 9.519, 20.965], [0.165, 2.725, 24.929], [3.656, 6.503, 26.312], [1.913, 3.842, 25.215], [0.171, 0.274, 22.594], [0.164, 0.002, 24.731], [0.159, 7.976, 24.922], [5.416, 2.405, 26.738], [1.905, 7.655, 26.742], [8.918, 6.621, 22.839], [5.412, 6.618, 22.855], [8.981, 1.409, 22.822], [3.664, 1.255, 26.318], [7.155, 6.962, 21.076], [8.97, 9.36, 23.04], [2.673, 2.319, 18.528], [1.915, 2.404, 26.745], [5.411, 7.652, 26.74], [1.965, 4.088, 23.02], [7.055, 7.856, 16.912], [7.158, 6.505, 26.307], [3.643, 7.021, 21.127], [7.155, 5.251, 24.723], [5.423, 8.108, 21.418], [8.911, 9.093, 25.215], [0.165, 1.254, 26.319], [8.742, 8.408, 19.218], [0.205, 7.004, 21.093], [8.906, 8.082, 21.399], [7.167, 2.726, 24.924], [8.906, 7.655, 26.739], [7.147, 4.151, 21.066], [1.908, 1.42, 22.756], [1.909, 9.093, 25.215], [3.658, 7.976, 24.928], [7.188, 1.676, 21.116], [6.777, 4.76, 18.036], [1.909, 5.213, 26.689], [8.914, 2.405, 26.745], [1.249, 2.289, 14.997], [0.159, 6.507, 26.312], [8.327, 6.635, 12.929], [9.548, 9.333, 13.124], [4.921, 3.397, 15.978], [1.114, 10.185, 14.589], [4.331, 10.248, 14.393], [8.902, 4.129, 23.044], [1.897, 8.004, 16.027], [9.707, 0.359, 19.068], [0.448, 1.198, 17.391], [5.401, 1.399, 22.847], [1.601, 4.51, 14.237], [3.707, 1.642, 20.977], [6.658, 2.735, 13.99], [4.014, 0.428, 18.883], [7.275, 10.434, 18.183], [0.187, 7.336, 16.331], [4.542, 9.067, 16.884], [7.198, 3.094, 18.363], [0.049, 0.218, 13.358], [5.556, 2.538, 19.097], [9.932, 2.166, 11.281], [0.162, 1.629, 20.88], [3.427, 6.34, 13.336], [2.08, 3.943, 16.658], [0.214, 4.124, 21.133], [7.204, 9.461, 21.141], [1.856, 2.073, 16.69], [0.197, 6.795, 17.961], [5.535, 8.46, 19.3], [6.685, 0.078, 14.297], [4.092, 4.387, 17.838], [9.137, 1.312, 14.079], [9.454, 8.577, 16.055], [7.684, 8.173, 14.319], [7.51, 2.725, 10.121], [3.654, 4.163, 21.002], [7.12, 8.692, 18.442], [3.227, 0.908, 16.379], [3.27, 7.931, 17.354]]}, "structure_after_r2SCAN": {"cell_angstrom": [10.5, 10.5, 32.0], "elements": "O Si O O O Si Si Si Si O O Si O O O O Si O O O O O O Si O Si O O O O O Si O O O O Si O O Si O O Si O Si Si O O O Si Si Si Si O Si Si O Si O O O Si Si O O O O O O O O O O Hf O O O Hf Hf Hf O O O Hf O O O O Hf Hf Hf Hf O Hf Hf O O O O O Hf Hf O O O Hf Hf Hf O O O O O O O Hf O O O O O O O Hf O O Hf Hf Hf O O Hf O O O O Hf O O O O O O Hf O O O O La O O La O O La O O La O W O W W O O O O O O O W O O O La O O La O O W O W", "tags": "100111011111110000011000110101110111101010111000010100011101000001110001222211122121211111112122112221212221222211121112211212122111221122112212111111111111111111111111111111111111111", "positions_angstrom": [[2.905, 8.455, 11.788], [4.524, 10.298, 5.918], [1.972, 4.996, 6.464], [3.067, 10.329, 9.863], [2.584, 5.885, 10.741], [3.501, 2.597, 12.259], [3.104, 3.962, 7.034], [8.228, 6.486, 11.349], [6.085, 7.65, 10.037], [0.966, 8.579, 10.143], [3.834, 6.46, 15.738], [7.516, 1.409, 13.609], [4.067, 1.124, 12.369], [7.454, 5.115, 10.914], [4.598, 0.019, 7.556], [3.506, 0.895, 5.255], [0.924, 6.164, 6.929], [7.426, 4.479, 6.311], [9.435, 8.549, 8.628], [0.213, 4.483, 12.548], [7.228, 7.84, 11.28], [1.912, 10.171, 6.859], [0.801, 6.593, 8.498], [9.848, 1.529, 6.262], [7.601, 1.129, 12.011], [5.458, 3.72, 14.449], [3.828, 8.836, 5.694], [5.7, 5.333, 14.178], [4.62, 3.964, 6.367], [1.843, 2.611, 12.415], [3.766, 3.499, 10.927], [10.422, 7.569, 9.441], [3.237, 8.404, 8.212], [4.021, 3.438, 13.608], [2.827, 9.431, 18.037], [10.93, 7.121, 14.393], [2.059, 9.5, 10.822], [7.57, 10.186, 7.511], [5.311, 7.961, 13.998], [2.565, 8.672, 6.738], [9.495, 2.426, 18.663], [9.697, 3.078, 6.669], [4.62, 6.545, 14.299], [4.909, 6.902, 10.962], [3.467, 6.918, 11.607], [2.15, 1.126, 6.138], [9.974, 0.565, 7.575], [9.91, 5.659, 6.545], [6.497, 2.114, 6.898], [2.769, 4.434, 10.01], [7.138, 0.727, 6.328], [8.426, 1.619, 10.725], [8.919, 4.444, 7.017], [8.658, 4.427, 8.635], [4.135, 9.626, 8.841], [7.344, 4.292, 9.531], [5.4, 9.12, 9.701], [0.608, 3.329, 11.536], [6.092, 4.233, 8.513], [1.24, 0.103, 11.692], [2.488, 2.455, 7.034], [8.942, 10.105, 8.393], [6.124, 3.7, 6.97], [1.508, 7.546, 6.255], [8.492, 1.073, 5.483], [6.8, 6.865, 8.89], [8.759, 0.314, 9.85], [9.595, 6.714, 10.511], [3.309, 4.565, 8.499], [6.03, 0.002, 5.382], [0.724, 1.404, 5.405], [1.279, 3.737, 10.115], [4.576, 2.19, 24.321], [6.327, 3.307, 24.603], [1.08, 4.717, 24.121], [6.32, 4.678, 26.072], [2.796, 8.81, 22.349], [8.081, -0.248, 22.026], [8.096, 5.005, 22.017], [8.079, 0.724, 25.712], [8.077, -0.532, 24.13], [3.532, 6.789, 18.379], [2.826, 9.928, 26.084], [6.364, 2.322, 20.851], [8.074, 7.441, 24.313], [6.283, 8.841, 22.463], [4.634, 8.984, 20.36], [2.832, 6.124, 22.257], [2.867, 7.511, 20.755], [4.571, -0.269, 21.974], [1.105, 5.004, 21.985], [2.779, 2.359, 20.618], [4.565, 4.718, 24.121], [9.813, 2.406, 20.799], [9.83, 3.306, 24.605], [9.823, 4.681, 26.072], [8.026, 2.254, 16.37], [6.283, 3.572, 22.46], [9.832, 9.928, 26.082], [6.327, 9.929, 26.085], [6.324, 8.559, 24.612], [4.587, 4.964, 22.032], [4.574, -0.534, 24.128], [0.862, 9.014, 20.331], [1.079, 2.191, 24.323], [4.57, 5.969, 25.706], [2.827, 3.308, 24.609], [1.042, -0.25, 21.946], [1.078, -0.531, 24.124], [1.073, 7.443, 24.316], [6.33, 1.871, 26.132], [2.819, 7.121, 26.136], [9.877, 6.1, 22.26], [6.348, 6.089, 22.33], [9.857, 0.883, 22.229], [4.578, 0.722, 25.712], [8.093, 6.411, 20.568], [9.846, 8.819, 22.447], [3.226, 2.222, 18.453], [2.83, 1.871, 26.139], [6.325, 7.119, 26.134], [2.887, 3.562, 22.381], [7.71, 7.495, 16.158], [8.072, 5.972, 25.701], [4.616, 6.438, 20.615], [8.07, 4.717, 24.117], [6.363, 7.543, 20.865], [9.825, 8.559, 24.608], [1.079, 0.72, 25.712], [9.43, 7.858, 18.551], [1.125, 6.483, 20.46], [9.813, 7.544, 20.798], [8.081, 2.192, 24.318], [9.82, 7.121, 26.133], [8.019, 3.642, 20.506], [2.785, 0.858, 22.039], [2.823, 8.559, 24.609], [4.572, 7.442, 24.322], [8.085, 1.132, 20.497], [7.516, 4.67, 17.672], [2.824, 4.679, 26.083], [9.828, 1.872, 26.139], [1.532, 2.496, 15.015], [1.073, 5.973, 25.706], [8.541, 6.435, 12.926], [9.532, 9.492, 12.809], [5.199, 3.538, 16.008], [1.037, 10.3, 14.354], [4.474, 10.271, 14.085], [9.817, 3.604, 22.449], [2.69, 8.794, 15.338], [10.271, -0.134, 18.456], [1.064, 1.181, 17.234], [6.31, 0.856, 22.272], [1.589, 4.702, 14.296], [4.638, 1.151, 20.422], [6.621, 2.748, 13.869], [4.866, 0.302, 18.239], [7.639, 9.9, 17.82], [0.872, 8.382, 15.528], [5.026, 8.825, 16.763], [7.89, 2.983, 17.91], [0.005, 0.384, 13.078], [6.307, 2.301, 18.618], [9.944, 2.138, 11.349], [0.958, 1.127, 20.272], [3.43, 6.302, 13.158], [2.492, 4.022, 16.775], [1.092, 3.63, 20.511], [8.073, 8.918, 20.535], [2.372, 2.166, 16.568], [1.196, 7.412, 16.959], [6.451, 7.366, 18.725], [6.798, 0.1, 14.234], [4.592, 4.53, 17.922], [9.169, 1.435, 13.927], [9.97, 9.341, 16.023], [7.705, 8.14, 13.895], [7.551, 2.725, 10.035], [4.612, 3.72, 20.389], [7.792, 8.12, 17.81], [3.75, 1.06, 16.064], [3.459, 8.025, 17.076]]}, "run_times": ["melt and quench of 2 cells with the learned potential PET-MAD, 64 runs (183 atoms): 2,870 to 6,989 s each on 4 vCPUs (AMD EPYC, Intel Xeon).", "r²SCAN relaxation, 127 runs (183 atoms): 169 to 1,057 s each on 16 vCPUs (AMD EPYC, Intel Xeon).", "HSE06 single point, 3 runs (183 atoms): 567 to 1,254 s each on 16 vCPUs (AMD EPYC, Intel Xeon)."]}